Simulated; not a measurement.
{"formula": "Sc3Co2Sn7", "space_group": "Cmmm", "property": "relaxed structure and formation energy", "method": {"name": "r²SCAN", "program": "dft", "known_error": "On alloys and other crystals with few anions or none in our tests, it missed measured formation enthalpies by 0.05 eV per atom and volumes by 1.5% on average. Its competing phases and elements may have used any of our builds. Put on one zero, their energies agreed within 0.13 meV per atom in nine of ten, but about one magnetic run in fifty ended in another state."}, "notes": ["A learned potential took the relaxation's first steps, and DFT finished it. No distortion of lower symmetry was looked for, except any that an order of spins or orbitals brings, so the crystal may be unstable against one.", "The values with spin–orbit coupling rest on a further run, with no atom moved. All the others leave it out.", "The hull is built from a list of measured and predicted phases of these elements, in the same method. Most of those were relaxed by a learned potential and then loosely by DFT, which in a few left the potential's cell as it was.", "In our tests the cohesive energies of 22 transition metals missed by 0.4 eV per atom on average, and a compound carries its elements' errors in proportion.", "The states at the Fermi level are averaged over about 0.1 eV.", "A label such as Sc1 counts that element's sites, in the structure's order.", "The formation energy is relative to hcp Sc (ferromagnetic in r²SCAN, unlike the real metal; the moments lower that metal by about 40 meV per Sc atom), ferromagnetic fcc Co (lower in r²SCAN than its usual form) and grey Sn.", "Our list of phases has no other structure of this formula, so none was compared.", "r²SCAN puts the magnetic metals Cr, Fe and Co too low in energy beside many of their compounds, so one that has been made can seem unstable, most of all where that element is among its competing phases. In our tests, the formation energies of CoSb, Co₂P, Zr₂Co, HfCo₂, FeGe, FeSi and Cr₃Si lay about 0.1 to 0.2 eV per atom above measured ones, but those of Pt's alloys with Cr or Fe (CrPt₃, FePt, FePt₃ and Fe₃Pt) lay about as far below. r²SCAN puts grey tin, the reference for Sn, about 0.1 eV per atom too far below white tin, the metal (against the real difference in Mehl et al., arXiv:2010.07168). So a metal's formation energy can be about 0.1 eV too high for each Sn atom, as our fit to measured intermetallics also finds, with a wide scatter. That changes its energy above the hull only where elemental Sn is a competing phase."], "structure": {"cell": {"a": 4.577, "b": 26.51, "c": 4.294}, "sites": [["Sc", "2a", 0, 0, 0], ["Sc", "4j", 0, 0.3156, 0.5], ["Co", "4i", 0, 0.1291, 0], ["Sn", "2c", 0.5, 0, 0.5], ["Sn", "4i", 0, 0.2192, 0], ["Sn", "4i", 0, 0.4057, 0], ["Sn", "4j", 0, 0.0868, 0.5]], "relaxed_in": "r²SCAN", "before_relaxation": {"source": "a guess, made by putting other elements into a known structure and scaling its cell", "space_group": "Cmmm", "cell": {"a": 4.4, "b": 26.459, "c": 4.41}, "sites": [["Sc", "2a", 0, 0, 0], ["Sc", "4j", 0, 0.3155, 0.5], ["Co", "4i", 0, 0.1283, 0], ["Sn", "2c", 0.5, 0, 0.5], ["Sn", "4i", 0, 0.2178, 0], ["Sn", "4i", 0, 0.4093, 0], ["Sn", "4j", 0, 0.0905, 0.5]]}}, "values": {"formation_energy_eV_per_atom": -0.199, "energy_above_hull_meV_per_atom": 159, "cohesive_energy_eV_per_atom": 3.9, "band_gap_eV": 0.0, "states_at_fermi_level_per_eV_per_atom": 0.57, "unenhanced_sommerfeld_coefficient_mJ_per_K2_per_mol_of_atoms": 1.34, "density_g_per_cm3": 6.91, "volume_Å3_per_atom": 21.71, "magnetic_order": "none", "formation_energy_with_spin_orbit_eV_per_atom": -0.199, "band_gap_with_spin_orbit_eV": 0.0, "states_at_fermi_level_with_spin_orbit_per_eV_per_atom": 0.57, "dimensions_of_bonding": 3, "is_polar": false, "nearest_neighbours_Å": {"Co–Sn": 2.39, "Sc–Sn": 3.14}, "neighbours": {"Sc1": "12 Sn (4 at 3.14, 4 at 3.15 and 4 at 3.39 Å) and 2 Co at 3.42 Å", "Sc2": "10 Sn at 3.21 to 3.46 Å and 4 Co at 3.46 Å", "Co": "5 Sn (1 at 2.39, 2 at 2.42 and 2 at 2.47 Å) and 5 Sc (1 at 3.42 and 4 at 3.46 Å)", "Sn1": "4 Sc at 3.14 Å and 8 Sn (4 at 3.24 and 4 at 3.29 Å) [cuboctahedron]", "Sn2": "1 Co at 2.39 Å, 2 Sn at 2.81 Å and 6 Sc (4 at 3.27 and 2 at 3.34 Å)", "Sn3 and Sn4": "2 Co at 2.42 to 2.47 Å (125 to 136° apart), 6 Sn at 3.14 to 3.29 Å and 4 Sc at 3.15 to 3.46 Å"}, "lowest_mixture_of_other_formulas": [{"formula": "ScSn2", "space_group": "I4_1/amd", "share_of_atoms": 0.5, "formation_energy_eV_per_atom": -0.473, "structure_is_from": "the Materials Project"}, {"formula": "ScCo2Sn", "space_group": "Fm-3m", "share_of_atoms": 0.333, "formation_energy_eV_per_atom": -0.364, "structure_is_from": "the Materials Project"}, {"formula": "Sn", "share_of_atoms": 0.167}], "energy_above_that_mixture_meV_per_atom": 159}, "notes_on_the_results": {"notes": ["No lower state came from starting with parallel or opposed spins."]}, "run_times": {"relaxation_and_ground_state": ["The learned potential PET-OMat, first guess at the structure, which DFT may not use (12 atoms): 7 s on 4 vCPUs (Intel Xeon).", "r²SCAN single point, 9 runs (12 atoms): from 21 s (120 k-points, light settings) to 90 s (120 k-points, spin-polarised, light settings) on 4 vCPUs (Intel Xeon), summing to 6.5 min.", "r²SCAN single point, 6 runs: from 16 s (12 atoms, 336 k-points) to 96 s (24 atoms, 98 k-points, spin-polarised, light settings) on 16 vCPUs, summing to 4.2 min.", "r²SCAN relaxation (12 atoms, 144 k-points, 5 steps): 15 s on 16 vCPUs (Intel Xeon).", "r²SCAN single point with band energies (12 atoms, 168 k-points, bands at 168 k-points): 34 s on 16 vCPUs (Intel Xeon).", "r²SCAN single point with density of states (12 atoms, 100 k-points, 800-point k-mesh for the density of states): 8 s on 16 vCPUs (AMD EPYC).", "r²SCAN+SOC single point with density of states (12 atoms, 100 k-points, 800-point k-mesh for the density of states): 70 s on 16 vCPUs (Intel Xeon).", "Together these used 2.1 vCPU-hours."]}}